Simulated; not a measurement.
{"formula": "Zr5Ru6Sn", "space_group": "Immm", "property": "Mössbauer parameters", "of": {"nucleus": "119Sn"}, "method": {"name": "r²SCAN", "program": "dft", "known_error": "In our tests its isomer shifts missed 27 measured ones by 0.12 mm/s on average, and its splittings were typically a quarter off, and too large for tin(II)."}, "notes": ["The parameters are for atoms at rest. Velocities are for the γ ray of 23.87 keV. The splitting has the sign of eQVzz, for the excited level's tabulated quadrupole moment Q of −132 mb (Stone, IAEA, INDC(NDS)-0833, 2021).", "The isomer shift is against CaSnO₃ or SnO₂, from the density at the nucleus by a straight line that is fitted to the measured shifts of 27 sites. How well it ranks similar crystals hasn't been tested.", "Spin–orbit coupling is left out, which can move the gradients at and beside Sn. In our tests it moved some heavy elements' by next to nothing, and Bi's in Bi₂Se₃ by over half."], "values": {"sites": {"Sn": {"isomer_shift_mm_per_s": 1.3, "quadrupole_splitting_mm_per_s": -0.18, "Vzz_1e21_V_per_m2": 2.12, "asymmetry": 0.27, "Vzz_axis": "along b"}}}, "structure": {"cell": {"a": 4.589, "b": 6.499, "c": 13.792}, "sites": [["Zr", "2a", 0, 0, 0], ["Zr", "4i", 0, 0, 0.3389], ["Zr", "4j", 0.5, 0, 0.1687], ["Ru", "4h", 0, 0.2559, 0.5], ["Ru", "8l", 0, 0.2477, 0.1678], ["Sn", "2d", 0.5, 0, 0.5]], "relaxed_in": "r²SCAN", "starting_structure": "a guess, made by putting other elements into another crystal's structure, and relaxing or resizing it with learned potentials"}, "ground_state": {"method": "r²SCAN", "program": "dft", "energy_above_hull_meV_per_atom": 12, "magnetic_order": "none"}, "notes_on_the_results": {"notes": ["By Löwdin's projections, Sn's valence shell holds 1.28 s and 2.90 p electrons, of which the p orbital along the axis of Vzz holds 0.95 electrons, and the two across it 0.98 each on average. These counts move charge from anions to cations, so they compare only between sites with like neighbours, and to about 0.03 electron. In our tests an imbalance of under 0.2 electron followed the gradient poorly. In a few test crystals an s electron was worth about +3.6 mm/s of shift, and a p electron −0.4."]}, "run_times": {"this_property": ["r²SCAN single point with electric field gradients, 2 runs (12 atoms): 11 s (480 k-points) and 16 s (960 k-points) on 16 vCPUs (AMD EPYC).", "r²SCAN single point (12 atoms, 480 k-points): 20 s on 16 vCPUs (AMD EPYC).", "Together these used 13 vCPU-minutes."]}}